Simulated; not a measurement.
{"formula": "LaCe2CuN4", "space_group": "Cmcm", "property": "Bader charges", "method": {"name": "r²SCAN, with Bader's analysis of the density", "program": "our DFT code", "known_error": "In our tests on over 100 crystals, our DFT code's and VASP's mean charges of an element differed by 0.01 e in the median, and by about 0.3 e at most, in perchlorates, where our DFT code's match a calculation with all the electrons."}, "notes": ["Sites are numbered by element in the order of the structure's list, and are given only where an element's atoms differ by 0.05 e or more.", "A Bader charge is not an oxidation state: in a salt it's usually smaller, and in an alloy it also counts how the atoms share the space.", "Our own script averages the atoms' charges, and gives any maximum of the density on a bond between two like atoms of a non-metal or metalloid to those atoms.", "The remaining notes are on the crystal's structure and ground state.", "The gap in r²SCAN is typically 20 to 30% too narrow, by our tests."], "values": {"mean_charges_e": {"La": 1.87, "Ce": 1.97, "Cu": 0.5, "N": -1.58}, "charges_of_unlike_sites_e": {"N1": -1.61, "N2": -1.55, "N3": -1.57}, "mean_basin_volumes_Å3": {"La": 19.9, "Ce": 16.2, "Cu": 11.1, "N": 14.2}}, "structure": {"cell": {"a": 3.552, "b": 11.579, "c": 11.674}, "sites": [["La", "4c", 0, 0.102, 0.25], ["Ce", "8f", 0, 0.3682, 0.0573], ["Cu", "4c", 0, 0.8371, 0.25], ["N", "4a", 0, 0, 0], ["N", "4c", 0, 0.4464, 0.25], ["N", "8f", 0, 0.2645, 0.6129]], "relaxed_in": "r²SCAN", "starting_structure": "a calculated one from the Alexandria database"}, "ground_state": {"method": "r²SCAN", "program": "our DFT code", "energy_above_hull_meV_per_atom": 0, "magnetic_order": "none"}, "run_times": {"this_property": ["Our DFT code, r²SCAN single point with Bader charges (16 atoms, 192 k-points): 4.0 min on 4 vCPUs (Intel Xeon)."]}}